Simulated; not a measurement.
{"formula": "Ca3MoO6", "space_group": "P2_1/c", "property": "band gap", "method": {"name": "HSE06, without phonons or spin–orbit coupling, but for the values that name the coupling", "program": "dft", "known_error": "In our tests on 25 oxides of early transition metals to which it gave 2 to 4 eV, HSE06 missed the measured gap, mostly an edge of absorption, by 0.4 eV on average, and was usually too wide."}, "notes": ["Coordinates of k are in the reciprocal axes of the conventional cell."], "caution": "The crystal's structure or ground state is in some doubt; see the notes after the results.", "structure": {"cell": {"a": 5.513, "b": 5.812, "c": 9.677, "beta": 124.51}, "sites": [["Ca", "2a", 0, 0, 0], ["Ca", "4e", 0.2262, 0.0601, 0.7433], ["Mo", "2d", 0.5, 0, 0.5], ["O", "4e", 0.1657, 0.1752, 0.4493], ["O", "4e", 0.2608, 0.725, 0.4279], ["O", "4e", 0.3913, 0.0541, 0.2753]], "relaxed_in": "r²SCAN", "starting_structure": "a calculated one from the Alexandria database"}, "values": {"band_gap_eV": 3.8, "gap_type": "indirect", "valence_top_at": "zone-boundary point k = (0.5, 0, 0)", "conduction_bottom_at": "Γ", "least_direct_gap_eV": 4.0, "least_direct_gap_at": "Γ", "band_gap_with_spin_orbit_eV": 3.79}, "ground_state": {"method": "r²SCAN", "program": "dft", "energy_above_hull_meV_per_atom": 8, "band_gap_eV": 2.78, "magnetic_order": "none"}, "notes_on_the_results": {"notes": ["The gap with spin–orbit coupling is HSE06's, less the 0.01 eV that the coupling takes from the gap in r²SCAN on this structure.", "The remaining notes are on the crystal's structure and ground state.", "The crystal lies 8 meV per atom above another structure of this formula, one from Alexandria in space group R-3."]}, "run_times": {"this_property": ["HSE06 single point with band energies (20 atoms, 36 k-points, bands at 4 k-points): 91 s on 16 vCPUs (AMD EPYC).", "r²SCAN+SOC single point with band energies (20 atoms, 36 k-points, with a search for the band edges over many further k-points): 5.2 min on 16 vCPUs (AMD EPYC).", "Together these used 1.8 vCPU-hours.", "Of these, the runs added for a study of the band edges with spin–orbit coupling (methods run: r²SCAN+SOC) used 84 vCPU-minutes.", "A calculation may also rest on runs that weren't added for it."]}}